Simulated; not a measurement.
{"property": "core-level binding energies and their shifts (XPS)", "surface": "amorphous HfO₂ with 6.7 F per nm²", "species": "ClF3 (chlorine trifluoride), adsorbed whole. 1 of its F is bonded to 1 Hf of the surface; its Cl is bonded to 1 O of the surface.", "structure_from": "r²SCAN+rVV10 in our DFT code relaxed it, after a search with a learned potential. It's the lowest structure found in which the adsorbate stays whole, but the search also met a lower product of a reaction. In that functional it lies at -1.20 eV from the clean slab and the free adsorbate.", "series": ["Core levels after adsorption of fluorinating gases on amorphous HfO₂ with 6.7 F per nm², changing the gas", "Core levels after adsorption of the compounds MF3 on amorphous HfO₂ with 6.7 F per nm², changing the central atom M"], "slab": "The slab was cut from a glass that the learned potential PET-MAD-S 1.6 quenched from the melt, and that r²SCAN+rVV10 relaxed to zero stress. Its lower part is held, and carries three split water molecules. That potential placed the water, and annealed the slab, and r²SCAN+rVV10 then chose among several forms. The top's F atoms took the places of the hydroxyls from four split water molecules. Here its cell has 55 O, 28 Hf, 11 F, 6 H and Cl in all, on 1.19 nm², which makes 0.84 of the added species per nm². This is one patch of 1.2 nm² of one glass, whose sites differ from each other and from other patches'. The clean face is metastable, as a rearranged form of a slab of 97 atoms lies about 0.3 eV lower in r²SCAN+rVV10.", "definition": "A binding energy is the energy that takes one electron out of that atom's core shell, with the other electrons relaxed and the nuclei held, as in the main line of an X-ray photoelectron spectrum (XPS). It counts from the clean face's vacuum level, with the substrate's own lines held where they are on the clean face, as spectra are aligned in practice. A measured spectrum counts from the sample's Fermi level, and so lies several eV lower, so it's the distances between the lines here, the substrate's included, that compare with one. A shift is this line less the other, so that a positive one is a higher binding energy. Its initial-state part is the change in the depth of the shell's Kohn–Sham level without a hole, and its final-state part is the rest, which is negative where the hole is better screened. Satellites, multiplets and vibrations are left out.", "method": "Plane-wave PAW DFT in VASP 6.6.1, in r²SCAN, HSE06 and PBEsol, all on that one structure, with a cutoff of 450 eV, real-space projectors, Gaussian smearing of 0.05 eV, the Γ point, and the Coulomb kernel cut off across the vacuum. The PAW files are O, Hf_sv_GW, F, H and Cl_GW. Each energy is the difference of two self-consistent total energies, with and without the hole (ΔSCF). The hole is spherical and has no spin, and the rest of the core is frozen. The runs have no spin. The electron leaves the slab. Our own classical correction turns the thin slab, with a hole in every cell, into a thick solid with one hole. It treats the hole as a charge in a layered dielectric (after Komsa and Pasquarello, Phys. Rev. Lett. 110, 095505, 2013), whose permittivity is the slab's own answer to a field in r²SCAN. With a hole the bands' fillings are held, with few or no empty bands, so VASP's warnings of too few bands and of their order are expected. The energy is minimised until a step gains under 3 meV, or for at most 16 steps (twice, if those still gain over 30), in PBEsol from the ground state's orbitals, and then in each other functional from the last one's. That aims at the state which grows out of the ground state, though where the hole pulls an empty level down, electrons can drift into it. Charges are Bader's, from critic2, and count the hole's own. They're only a rough guide to a shift, since a hole makes its atom's basin swell, and the border between two atoms of one element moves easily. So a species' gain of Bader electrons overstates what the hole draws from the slab, most of all where its atom is bonded to the surface. A bond here is a distance within about 0.4 Å of the sum of two covalent radii.", "scale": "The calculation gives only differences, so each functional is made to match one measured line of each element, which no shift depends on: Cl 2p3/2 at 207.39 eV in HCl gas (as given by Beach, 1985); F 1s at 694.31 eV in HF gas (as given by Beach, 1985); Hf 4f7/2 at 14.2 eV from the Fermi level in hafnium (as given by the X-Ray Data Booklet), with HSE06 made to match r²SCAN on HfCl4 gas instead; O 1s at 539.9 eV in H2O gas (as given by Ozaki et al., 2016). ", "known_errors": "Our lab check was on OH, water and small molecules on oxides, half of them on TiO₂. r²SCAN missed 14 measured shifts between two lines of one element in one sample by 0.30 eV on average, or 11% of their mean size (HSE06 by 0.31 eV and PBEsol by 0.29 eV), and by 1.1 at most, and had the right sign in 14 of the 14 of 0.2 eV or more. It missed 4 distances between lines of unlike elements by 0.34 eV on average, or 0.16% (HSE06 by 0.26 eV and PBEsol by 0.53 eV), and by 0.5 at most. That met our own marks. It had no case like this one, with such a species on this sort of substrate, so these values' errors may be larger. A transition metal's own line in a compound is less sure: r²SCAN missed 6 measured shifts of Ti, Cr, Fe and Co between gases by 0.45 eV on average, or 18% (HSE06 by 0.30 eV). The scale of Hf is set in a metallic crystal, and carries over to other materials less well. On such scales r²SCAN's binding energies of gases were off from measurements by -0.1 to +0.1 eV for Sn, -1.2 to -0.3 eV for Ti, -1.1 to -0.3 eV for Cr, +0.3 to +0.4 eV for Fe and +0.2 to +0.9 eV for Co (at most 0.3%), and no other element was tested. A distance between such a line and another element's has that error too, and shifts between like compounds should be surer. On the molecules by which we chose the PAW files, r²SCAN's shifts differed on average from those of all-electron PySCF, whose whole core relaxes, by 0.09 eV for Cl (3%; 7 molecules; 0.03 eV in the final-state part alone), 0.03 eV for F (3%; 8 molecules; 0.01 eV in the final-state part alone), 0.04 eV for Hf (2%; 3 molecules; 0.25 eV in the final-state part alone) and 0.03 eV for O (2%; 8 molecules; 0.05 eV in the final-state part alone). In tests on a few insulators and semiconductors, a line moved by 0.03 eV on average and 0.16 at most with the holes twice as far apart, at the same coverage (21 holes, in PBEsol); by 0.03 eV on average and 0.10 at most with a thicker slab (9 holes, in PBEsol); by 0.01 eV on average and 0.08 at most with a finer k-mesh (15 holes, in PBEsol); by 0.03 eV on average and 0.13 at most with a cutoff of 600 eV and exact projectors (9 holes, in r²SCAN). Between our thin slabs of one compound, the distance of the substrate's own lines from each other varies by up to about 0.4 eV (0.7 in SrTiO₃). No shift of a surface species from a free molecule was checked against measurements, and such a one also has the error of the face's vacuum level. The lines are for this coverage, and include the field of the species in the other cells. In three PBEsol tests outside metals, a quarter of the coverage moved a line by 0.14 to 0.37 eV, or 14 to 27% of the species' change to the vacuum level. A line also depends on its structure: bonds 0.02 Å shorter moved one molecule's Hf 4f by 0.22 eV.", "doubts_on_the_structure": ["It counts as whole, but has 1 Cl–F bond stretched by over 18%, and so has gone part of the way to a reaction."], "substrate": {"about": "Its own lines are of a hole on one atom near the clean slab's middle, which is only 7 Å under its outermost atoms, moved by their initial-state shifts to the mean of that element's atoms there.", "binding_energy_eV": {"Hf 4f7/2": {"r²SCAN": 21.88, "HSE06": 21.89, "PBEsol": 21.55}, "O 1s": {"r²SCAN": 535.63, "HSE06": 535.63, "PBEsol": 535.78}}, "standard_deviation_of_those_atoms'_levels_in_r²SCAN_eV": {"Hf": 0.26, "O": 0.31}, "electronic_permittivity_in_the_slab's_middle_in_r²SCAN": 4.3, "change_of_the_vacuum_level_from_the_clean_face's_in_r²SCAN_eV": 0.28}, "lines": [{"line": "Cl 2p3/2", "atom": "Cl1", "which_is": "Cl in ClF3, bonded to 2 F, and to O of the surface", "atoms_like_it_with_itself": 1, "bond_lengths_ang": {"F": [1.65, 1.7], "surface O": [2.05]}, "height_over_the_clean_face's_outermost_heavy_atom_ang": -0.7, "rerun": "So r²SCAN and HSE06 were run again from r²SCAN's own ground state, which stops sooner, with less of that transfer, and those are the values here. Where a transfer is real, the first value may be the better one. PBEsol's correction for the images takes the new dipole too. At first r²SCAN gave 209.44 eV.", "doubt": "Its energy was slow to settle, probably as electrons drifted into a level that the hole pulls down. So every functional's value may include some or all of that transfer, and a measured line may be split, or lie higher. ", "binding_energy_eV": {"r²SCAN": 209.68, "HSE06": 210.3, "PBEsol": 209.41}, "shifts": [{"from": "free ClF3's Cl bonded to 3 F", "eV": {"r²SCAN": -3.1, "HSE06": -2.81, "PBEsol": -3.16}, "initial-state_part_in_r²SCAN_eV": -0.56, "final-state_part_in_r²SCAN_eV": -2.54}], "in_r²SCAN": {"bader_charge_without_and_with_the_hole_e": [1.21, 1.18], "species'_gain_of_bader_electrons_with_the_hole": 0.52, "correction_for_the_hole's_images_already_included_eV": 2.6}}, {"line": "F 1s", "atom": "F2", "which_is": "F in ClF3, bonded to Hf of the surface", "atoms_like_it_with_itself": 1, "bond_lengths_ang": {"surface Hf": [2.14]}, "height_over_the_clean_face's_outermost_heavy_atom_ang": -1.6, "binding_energy_eV": {"r²SCAN": 689.62, "HSE06": 689.54, "PBEsol": 689.7}, "shifts": [{"from": "free ClF3's F bonded to Cl (the one at 692.36 eV in r²SCAN, 1.71 Å from its heavy neighbour)", "eV": {"r²SCAN": -2.74, "HSE06": -2.69, "PBEsol": -2.74}, "initial-state_part_in_r²SCAN_eV": -1.02, "final-state_part_in_r²SCAN_eV": -1.72}], "in_r²SCAN": {"bader_charge_without_and_with_the_hole_e": [-0.65, 0.0], "species'_gain_of_bader_electrons_with_the_hole": 0.23, "correction_for_the_hole's_images_already_included_eV": 2.6}}, {"line": "F 1s", "atom": "F3", "which_is": "F in ClF3, bonded to Cl", "atoms_like_it_with_itself": 1, "bond_lengths_ang": {"Cl": [1.7]}, "height_over_the_clean_face's_outermost_heavy_atom_ang": 0.8, "doubt": "Its energy was slow to settle, probably as electrons drifted into a level that the hole pulls down. So every functional's value may include some or all of that transfer, and a measured line may be split, or lie higher. ", "binding_energy_eV": {"r²SCAN": 690.45, "HSE06": 690.53, "PBEsol": 690.45}, "shifts": [{"from": "free ClF3's F bonded to Cl (the one at 694.77 eV in r²SCAN, 1.61 Å from its heavy neighbour)", "eV": {"r²SCAN": -4.32, "HSE06": -4.34, "PBEsol": -4.18}, "initial-state_part_in_r²SCAN_eV": -1.82, "final-state_part_in_r²SCAN_eV": -2.5}], "in_r²SCAN": {"bader_charge_without_and_with_the_hole_e": [-0.42, 0.1], "species'_gain_of_bader_electrons_with_the_hole": 0.47, "correction_for_the_hole's_images_already_included_eV": 2.78}}, {"line": "F 1s", "atom": "F4", "which_is": "F in ClF3, bonded to Cl", "atoms_like_it_with_itself": 1, "bond_lengths_ang": {"Cl": [1.65]}, "height_over_the_clean_face's_outermost_heavy_atom_ang": -0.1, "rerun": "So r²SCAN and HSE06 were run again from r²SCAN's own ground state, which stops sooner, with less of that transfer, and those are the values here. Where a transfer is real, the first value may be the better one. PBEsol's correction for the images takes the new dipole too. At first r²SCAN gave 691.35 eV.", "doubt": "Its energy was slow to settle, probably as electrons drifted into a level that the hole pulls down. So every functional's value may include some or all of that transfer, and a measured line may be split, or lie higher. ", "binding_energy_eV": {"r²SCAN": 691.5, "HSE06": 691.64, "PBEsol": 691.4}, "shifts": [{"from": "free ClF3's F bonded to Cl (the one at 692.35 eV in r²SCAN, 1.71 Å from its heavy neighbour)", "eV": {"r²SCAN": -0.85, "HSE06": -0.59, "PBEsol": -1.04}, "initial-state_part_in_r²SCAN_eV": 0.97, "final-state_part_in_r²SCAN_eV": -1.82}], "in_r²SCAN": {"bader_charge_without_and_with_the_hole_e": [-0.41, 0.12], "species'_gain_of_bader_electrons_with_the_hole": 0.29, "correction_for_the_hole's_images_already_included_eV": 2.72}}, {"line": "Hf 4f7/2", "atom": "Hf5", "which_is": "surface Hf bonded to 7 O, and to F of the species", "atoms_like_it_with_itself": 1, "bond_lengths_ang": {"O": "2.07 to 2.46", "species F": [2.14]}, "height_over_the_clean_face's_outermost_heavy_atom_ang": -3.7, "binding_energy_eV": {"r²SCAN": 22.5, "HSE06": 22.5, "PBEsol": 22.12}, "shifts": [{"from": "the substrate's own line", "eV": {"r²SCAN": 0.62, "HSE06": 0.62, "PBEsol": 0.57}, "initial-state_part_in_r²SCAN_eV": 0.62, "final-state_part_in_r²SCAN_eV": 0.0}], "in_r²SCAN": {"bader_charge_without_and_with_the_hole_e": [2.69, 2.83], "correction_for_the_hole's_images_already_included_eV": 2.36}}, {"line": "O 1s", "atom": "O6", "which_is": "surface O bonded to 3 Hf, and to Cl of the species", "atoms_like_it_with_itself": 1, "bond_lengths_ang": {"Hf": [2.16, 2.3, 2.32], "species Cl": [2.05]}, "height_over_the_clean_face's_outermost_heavy_atom_ang": -2.6, "binding_energy_eV": {"r²SCAN": 536.47, "HSE06": 536.45, "PBEsol": 536.62}, "shifts": [{"from": "the substrate's own line", "eV": {"r²SCAN": 0.84, "HSE06": 0.82, "PBEsol": 0.84}, "initial-state_part_in_r²SCAN_eV": 1.15, "final-state_part_in_r²SCAN_eV": -0.31}], "in_r²SCAN": {"bader_charge_without_and_with_the_hole_e": [-1.16, -0.76], "correction_for_the_hole's_images_already_included_eV": 2.54}}], "agreement_of_the_functionals": {"shifts_whose_sign_they_agree_on": 6, "shifts_whose_sign_they_disagree_on": 0, "their_mean_span": "0.18 eV, or 9% of the shifts' mean size"}, "clean_face's_top_atoms'_binding_energies_in_r²SCAN_eV": ["F bonded to 2 Hf, 1.6 Å deep: 691.22", "Hf bonded to 5 O and F, 3.2 Å deep: 22.53", "O bonded to 3 Hf, 2.7 Å deep: 535.73", "F bonded to Hf, 0.0 Å deep: 690.53", "Hf bonded to 6 O and F, 3.5 Å deep: 22.35", "Hf bonded to 5 F and O, 1.8 Å deep: 23.44", "Hf bonded to 3 O and 4 F, 2.7 Å deep: 22.87", "Hf bonded to 4 O and 2 F, 3.4 Å deep: 22.77"], "structure": {"about": "In Å, with z along the outward normal. The atoms with lines are numbered, and the rest of the species and the slab's nearest atoms follow.", "cell_ang": [[11.045, 0.0, 0.0], [-0.301, 10.819, 0.0], [0.0, 0.0, 24.0]], "atoms": ["Cl1 0.00 0.00 0.00", "F2 -1.84 -0.20 -0.87", "F3 -0.66 0.30 1.54", "F4 1.55 0.11 0.56", "Hf5 -1.52 -0.34 -2.99", "O6 0.55 -0.37 -1.94", "O -2.12 1.60 -2.63", "O -2.12 -2.23 -2.35", "Hf 1.45 -2.23 -2.56", "O -0.14 0.88 -4.13", "O -3.74 -0.34 -2.97", "O -2.19 -0.87 -5.06", "Hf 1.72 1.16 -3.20", "O -0.10 -2.12 -3.93", "O 2.44 -0.88 -3.67", "F 2.51 1.87 -1.29", "F 2.61 -2.01 -0.84", "Hf -4.10 -2.41 -2.67", "Hf -1.17 2.90 -3.94", "Hf -4.17 -0.28 -5.15", "O 0.69 3.01 -2.88", "Hf -1.27 -3.86 -3.31", "Hf -4.12 2.12 -2.72"]}, "run_times": ["the ground state of a slab in VASP, in PBEsol and then r²SCAN and then HSE06, with its answer to a field (101 atoms): 2,112 s on 16 vCPUs (AMD EPYC).", "a core hole of a slab in VASP, in PBEsol and then r²SCAN and then HSE06, 6 runs (101 atoms): 1,109 to 2,091 s each on 16 vCPUs (AMD EPYC, Intel Xeon).", "a core hole of a slab in VASP, in r²SCAN and then HSE06, 2 runs (101 atoms): 1,398 to 1,831 s each on 16 vCPUs (Intel Xeon)."]}